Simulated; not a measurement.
{"formula": "ZrVB3", "space_group": "Cmcm", "property": "electric field gradients and quadrupole couplings", "method": {"name": "r²SCAN", "program": "dft", "known_error": "In our tests on 74 crystals, 83 quadrupole couplings of various elements lay typically 10% from the measured ones, and within 25% four times in five, though small ones can be far off."}, "notes": ["The gradients are for atoms at rest. Vzz is the tensor's principal value of largest size. A coupling is the size of eQVzz/h, for the isotope's tabulated quadrupole moment Q (Stone, IAEA, INDC(NDS)-0833, 2021). A site's number counts its element's sites in the structure's order."], "caution": "Some of these results are doubtful; see the notes after them.", "values": {"sites": {"Zr": {"Vzz_1e21_V_per_m2": 3.0, "asymmetry": 0.93, "isotope": "91Zr", "quadrupole_coupling_size_MHz": 12.8, "highest_NQR_line_MHz": 3.41}, "V": {"Vzz_1e21_V_per_m2": -4.89, "asymmetry": 0.61, "isotope": "51V", "quadrupole_coupling_size_MHz": 6.15, "highest_NQR_line_MHz": 1.27}, "B1": {"Vzz_1e21_V_per_m2": 0.34, "asymmetry": 0.33, "Vzz_axis": "along b (towards a neighbouring B)", "isotope": "11B", "quadrupole_coupling_size_MHz": 0.334, "highest_NQR_line_MHz": 0.17}, "B2": {"Vzz_1e21_V_per_m2": 0.25, "asymmetry": 0.33, "Vzz_axis": "along b (towards a neighbouring B)", "isotope": "11B", "quadrupole_coupling_size_MHz": 0.244, "highest_NQR_line_MHz": 0.124}, "B3": {"Vzz_1e21_V_per_m2": -0.29, "asymmetry": 0.11, "Vzz_axis": "along b", "isotope": "11B", "quadrupole_coupling_size_MHz": 0.285, "highest_NQR_line_MHz": 0.143}}}, "structure": {"cell": {"a": 3.337, "b": 19.032, "c": 3.102}, "sites": [["Zr", "4c", 0, 0.0737, 0.25], ["V", "4c", 0, 0.793, 0.25], ["B", "4c", 0, 0.3766, 0.25], ["B", "4c", 0, 0.476, 0.25], ["B", "4c", 0, 0.6731, 0.25]], "relaxed_in": "r²SCAN", "starting_structure": "a calculated one from the Alexandria database"}, "ground_state": {"method": "r²SCAN", "program": "dft", "energy_above_hull_meV_per_atom": 119, "magnetic_order": "none"}, "notes_on_the_results": {"notes": ["By Löwdin's projections, B1's p orbital along the axis of Vzz holds 0.83 electrons, and the two across it 0.90 each on average; B2's p orbital along the axis of Vzz holds 0.83 electrons, and the two across it 0.89 each on average; B3's p orbital along the axis of Vzz holds 0.96 electrons, and the two across it 0.88 each on average. These counts move charge from anions to cations, so they compare only between sites with like neighbours, and to about 0.03 electron. In our tests an imbalance of under 0.2 electron followed the gradient poorly.", "At Zr and V, a coarser mesh of k-points may change the gradient by up to a quarter, or by 0.04 × 10²¹ V/m² where it is small.", "Where the asymmetry is near 1, Vzz's sign and axis say little."]}, "run_times": {"this_property": ["r²SCAN single point with electric field gradients, 2 runs (10 atoms): 13 s (1,920 k-points) and 29 s (3,744 k-points) on 16 vCPUs (Intel Xeon).", "r²SCAN single point (10 atoms, 900 k-points): 27 s on 4 vCPUs (Intel Xeon).", "Together these used 13 vCPU-minutes."]}}